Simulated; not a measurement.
{"formula": "Ti5P2Te4", "space_group": "R-3m", "property": "optical response and colour of a metal", "method": {"name": "r²SCAN+rVV10", "program": "dft", "known_error": "In our tests on 21 metals, its reflectance near 633 nm missed the measured one by 4 percentage points in the median, but by 19 to 28 in copper, TiN and AuAl₂, and in an earlier test by 38 in VN."}, "notes": ["The spectrum is that of independent particles, without local fields or spin–orbit coupling. The free electrons' damping isn't calculated, but taken as 0.1 eV. The transitions between bands are smeared by 0.1 eV, and their lifetimes, which would smooth peaks and dips, are left out.", "A reflectance is a flat surface's at normal incidence, and the colour is that of its mirror reflection in daylight. They and ε are means over polarisations. The film is free-standing and has that mean ε, and the sunlight is AM1.5G. The sphere is far smaller than the wavelength, and a value for a range is a mean over photon energy.", "Local fields would change ε most for light polarised perpendicular to its layers.", "The lowest plasmon is taken as the first energy at which ε₁ rises through zero with an ε₂ under 2, or under 5 if that zero is sharp. The strongest peak of energy loss can lie far higher. Over 8 eV ε₁ often grazes zero, so the plasmon can be many eV wide, and another zero could have counted. Its energy hasn't been tested against measurement."], "structure": {"cell": {"a": 3.65, "c": 58.514}, "sites": [["Ti", "3a", 0, 0, 0], ["Ti", "6c", 0, 0, 0.0631], ["Ti", "6c", 0, 0, 0.4399], ["P", "6c", 0, 0, 0.249], ["Te", "6c", 0, 0, 0.1375], ["Te", "6c", 0, 0, 0.3637]], "relaxed_in": "r²SCAN+rVV10", "starting_structure": "a guess, made by putting other elements into another crystal's structure, and relaxing or resizing it with learned potentials"}, "values": {"unscreened_plasma_energy_of_free_electrons_eV": 1.83, "least_unscreened_plasma_energy_over_polarisations_eV": 1.04, "polarisation_of_plasmon_and_onset": "across c", "lowest_plasmon_eV": 18.71, "interband_onset_eV": null, "reflectance_percent": {"450 nm": 46, "550 nm": 47, "633 nm": 48, "650 nm": 48}, "permittivity_at_633_nm": {"ε1": 2.9, "ε2": 16}, "interband_ε2": {"0.5 eV": 36, "0.75 eV": 49, "1 eV": 35, "1.25 eV": 30, "1.5 eV": 22, "2 eV": 16, "3 eV": 13, "5 eV": 8.9}, "colour_CIELAB": {"L*": 74, "a*": 0, "b*": 1, "C*": 1}, "sunlight_absorbed_by_an_opaque_piece_percent": 47, "daylight_through_a_10_nm_film_percent": 28, "width_of_hyperbolic_range_eV": 0.0, "absorption_of_a_small_sphere_in_water_um2_per_um3": {"400 to 700 nm": 16, "700 to 1350 nm": 5.6}, "mean_interband_ε2_from_800_to_2500_nm": 36}, "ground_state": {"method": "r²SCAN+rVV10", "program": "dft", "energy_above_hull_meV_per_atom": 29, "magnetic_order": "none"}, "notes_on_the_results": {"notes": ["The free electrons' plasma energy is 1.83 eV (2.1 across c and 1.0 along c). The plasmon is given for light polarised across c, where the crystal conducts best. That polarisation's ε₁ first rises through zero at 0.37 eV, but with an ε₂ of 48 that is too damped to count as a plasmon. The lowest zero that is sharp, or has little loss, is the plasmon at 18.71 eV.", "Up to 8 eV, the mean ε₂ of the transitions between bands has a local peak of 50 at 0.7 eV. For light polarised across c, the ε₂ of the transitions between bands is already over 1 at 0.3 eV, the lowest energy that is looked at, so no onset is given. A clear window, in which it stays under 1 just above the plasmon, is looked for only where the plasmon lies under 5 eV.", "At 633 nm, depending on the polarisation, it reflects 46% across c and 50% along c, a contrast of 4 points.", "The absorption of a small sphere of it in water has no strong, clear peak between 0.5 and 5 eV, but rises to 52 μm² per μm³ by 5 eV. The sphere's plasmon needs ε₁ near −3.5 and a small ε₂.", "From 5.26 eV to 5.88 eV, ε₁ is negative for one polarisation and positive for another, and that is the widest of several such stretches. But to count as hyperbolic it has to be larger in size than ε₂ in both, and no such range is 0.05 eV wide. Within that stretch it comes nearest at 5.47 eV, where ε is −1.0 + 6.4i across c and 1.0 + 6.5i along c."]}, "run_times": {"this_property": ["r²SCAN+rVV10 single point with independent-particle optics (11 atoms, 361 k-points, 158 bands, k·p interpolation between the k-points): 93 s on 4 vCPUs (AMD EPYC)."]}}